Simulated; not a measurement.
{"formula": "Mn5Si3", "space_group": "P6_3/mcm", "property": "surface energy and work function", "of": {"face": "(1 0 -1 1)", "terminations": ["2 Mn, with MnSi at 0.60 Å beneath it as cut", "MnSi, with MnSi at 0.35 Å and MnSi at 0.69 Å beneath it as cut"]}, "method": {"name": "r²SCAN on a slab", "program": "dft", "known_error": "In our r²SCAN tests on four faces of Fe and Ni, work functions were 0.25 to 1.0 eV too low, and Fe's mean surface energy matched measurement; other magnets' are untested."}, "notes": ["The slab was started in the crystal's magnetic order, and no other was tried at the face.", "The surface stress is rough: in our test on one face of a metal, it went from 0.8 to 1.9 N/m with the mesh and the thickness.", "The moments are sizes, for each element's outermost atoms, however deep those lie. Each is within a sphere whose radius is about 0.4 of its atom's shortest bond, so a change in that bond at the face changes the value by that alone.", "The cut breaks 33.5 Mn–Mn (2.41 to 2.95 Å) and 31.6 Mn–Si (2.43 to 2.65 Å) bonds per nm², for the two new faces together.", "The slab's two sides differ, so its energy and stress are their means, and any pair of numbers is in the order of the terminations.", "The slab is bare and stoichiometric. A learned potential (PET-OMat) chose its cut and starting positions, from which r²SCAN relaxed it, with its middle held. A reconstruction may have been missed, and no other thickness was tried.", "The remaining notes are on the crystal's structure and ground state.", "r²SCAN can give a metal moments that are too large, or that the real one lacks, and can choose the wrong order.", "r²SCAN's large moments on Mn made several metals' volumes over 5% too large in our tests."], "structure": {"cell": {"a": 6.961, "c": 4.822}, "sites": [["Mn", "4d", "1/3", "2/3", 0], ["Mn", "6g", 0.2428, 0, 0.25], ["Si", "6g", 0.5999, 0, 0.25]], "relaxed_in": "r²SCAN", "starting_structure": "a measured one from the Crystallography Open Database", "slab": {"atoms": 48, "thickness_A": 11.3, "surface_cell": {"a": 6.96, "b": 8.47, "gamma": 65.7}}}, "values": {"mean_surface_energy_J_per_m2": 1.9, "work_function_eV": [3.94, 4.37], "mean_tensile_surface_stress_averaged_over_directions_N_per_m": 1.5, "outer_atoms_move_out_from_slab_middle_A": [{"Mn": {"least": -0.25, "greatest": -0.12}}, {"Mn": 0.09, "Si": -0.09}], "moment_within_spheres_of_topmost_atoms_μB": [{"Mn": 3.86}, {"Mn": 3.32}], "their_moment_within_spheres_in_the_crystal_μB": [{"Mn": 3.25}, {"Mn": 2.34}]}, "ground_state": {"method": "r²SCAN", "program": "dft", "energy_above_hull_meV_per_atom": 0, "magnetic_order": "ferromagnetic"}, "notes_on_the_results": {"notes": ["Another cut of this face gives 1.94 J/m²."]}, "run_times": {"this_property": ["The learned potential PET-OMat, first guess at the structure, which DFT may not use (16 atoms): 7 s on 4 vCPUs (AMD EPYC).", "The learned potential PET-OMat, screening and relaxations of candidate slabs, 3 runs (at most 96 atoms): from 45 s (1 face) to 2.0 min (11 faces) on 16 vCPUs (Intel Xeon), summing to 3.8 min.", "r²SCAN relaxation in a fixed cell, 5 runs (spin-polarised, cell with vacuum): from 4.8 min (32 atoms, 48 k-points, 4 steps) to 40 min (48 atoms, 30 k-points, 13 steps) on 16 vCPUs (AMD EPYC), summing to 98 min.", "r²SCAN single point, 8 runs (spin-polarised): from 43 s (16 atoms, 896 k-points) to 27 min (48 atoms, 56 k-points, cell with vacuum) on 16 vCPUs (AMD EPYC), summing to 55 min.", "Together these used 42 vCPU-hours.", "These runs were for 5 cuts of its faces together."]}}